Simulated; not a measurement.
{"formula": "La2ZnAl2", "space_group": "C2/m", "property": "relaxed structure and formation energy", "method": {"name": "r²SCAN", "program": "dft", "known_error": "On alloys and other crystals with few anions or none in our tests, it missed measured formation enthalpies by 0.05 eV per atom and volumes by 1.5% on average. Its competing phases and elements may have used any of our builds. Put on one zero, their energies agreed within 0.13 meV per atom in nine of ten, but about one magnetic run in fifty ended in another state."}, "notes": ["A learned potential took the relaxation's first steps, and DFT finished it. No distortion of lower symmetry was looked for, except any that an order of spins or orbitals brings, so the crystal may be unstable against one.", "The states at the Fermi level are averaged over about 0.1 eV.", "A label such as La1 counts that element's sites, in the structure's order.", "The formation energy is relative to double hcp La, hcp Zn and fcc Al.", "Our list of phases has no other structure of this formula, so none was compared."], "values": {"formation_energy_eV_per_atom": -0.449, "energy_above_hull_meV_per_atom": 26, "cohesive_energy_eV_per_atom": 3.75, "band_gap_eV": 0.0, "states_at_fermi_level_per_eV_per_atom": 0.52, "unenhanced_sommerfeld_coefficient_mJ_per_K2_per_mol_of_atoms": 1.23, "density_g_per_cm3": 5.15, "volume_Å3_per_atom": 25.59, "magnetic_order": "antiferromagnetic", "kind_of_order_is_decided_in_this_method": true, "net_moment_μB_per_formula_unit": 0.0, "dimensions_of_bonding": 3, "is_polar": false, "nearest_neighbours_Å": {"Zn–Al": 2.62, "La–Al": 3.24}, "neighbours": {"La1": "7 Al at 3.24 to 3.49 Å, 4 Zn (2 at 3.24, 1 at 3.27 and 1 at 3.30 Å) and 5 La at 3.92 to 4.19 Å", "La2": "6 Al at 3.24 to 3.43 Å, 7 La at 3.53 to 4.19 Å and 2 Zn at 3.60 Å", "Zn": "4 Al (1 at 2.62, 2 at 2.69 and 1 at 2.89 Å) and 6 La at 3.24 to 3.60 Å", "Al1": "3 Zn (2 at 2.69 and 1 at 2.89 Å), 1 Al at 2.73 Å and 6 La at 3.24 to 3.49 Å", "Al2": "1 Zn at 2.62 Å, 1 Al at 2.75 Å (Zn–Al–Al 121°) and 7 La at 3.24 to 3.32 Å"}, "shortest_distances_of_other_pairs_Å": {"Zn–Zn": 3.89}, "lowest_mixture_of_other_formulas": [{"formula": "La6Zn7Al5", "space_group": "Cm", "share_of_atoms": 0.514, "formation_energy_eV_per_atom": -0.471, "structure_is_from": "our own calculations"}, {"formula": "LaAl", "space_group": "Cmcm", "share_of_atoms": 0.4, "formation_energy_eV_per_atom": -0.466, "structure_is_from": "the Materials Project"}, {"formula": "LaAl2", "space_group": "Fd-3m", "share_of_atoms": 0.086, "formation_energy_eV_per_atom": -0.541, "structure_is_from": "the Materials Project"}], "energy_above_that_mixture_meV_per_atom": 26}, "structure": {"cell": {"a": 11.018, "b": 4.722, "c": 11.238, "beta": 118.91}, "sites": [["La", "4i", 0.0175, 0, 0.3331], ["La", "4i", 0.1831, 0, 0.093], ["Zn", "4i", 0.2713, 0, 0.6467], ["Al", "4i", 0.3587, 0, 0.4418], ["Al", "4i", 0.4971, 0, 0.121]], "relaxed_in": "r²SCAN", "before_relaxation": {"source": "a calculated one from the Alexandria database", "space_group": "C2/m", "cell": {"a": 10.988, "b": 4.733, "c": 11.204, "beta": 118.85}, "sites": [["La", "4i", 0.0161, 0, 0.3329], ["La", "4i", 0.1813, 0, 0.0917], ["Zn", "4i", 0.2718, 0, 0.6462], ["Al", "4i", 0.3586, 0, 0.4406], ["Al", "4i", 0.4956, 0, 0.1211]]}}, "notes_on_the_results": {"notes": ["The hull is built from a list of measured and predicted phases of these elements, in the same method. Most of those were relaxed by a learned potential and then loosely by DFT, which in a few left the potential's cell as it was. Unlike the crystal, the competing phases and elements weren't searched for opposed orders of spins that no one atom holds, which could lower some of them.", "The relaxed crystal is itself among the listed phases, one from Alexandria.", "Each spin is spread over several atoms or lies between them. The spin density's absolute value adds up to 0.48 μB per formula unit, and the moments within atomic spheres, without their signs, to 0.12. The state that counts as parallel spins has a net moment of 0.27 μB per formula unit, though part of that state's own spin density is opposed, so that its absolute value adds up to 0.40. DFT often gives a metal weak moments that the real one lacks, so this one's may not be real."]}, "run_times": {"relaxation_and_ground_state": ["The learned potential PET-MAD, first guess at the structure, which DFT may not use (10 atoms): 13 s on 4 vCPUs (AMD EPYC).", "r²SCAN single point, 2 runs (10 atoms): 8 s (128 k-points, light settings) and 21 s (50 k-points, spin-polarised) on 4 vCPUs (AMD EPYC).", "r²SCAN single point, 11 runs: from 10 s (10 atoms, 128 k-points, spin-polarised, light settings) to 47 s (10 atoms, 450 k-points, spin-polarised) on 16 vCPUs (AMD EPYC), summing to 3.9 min.", "r²SCAN relaxation, 2 runs (10 atoms, 192 k-points): 9 s (5 steps) and 49 s (spin-polarised, 6 steps) on 16 vCPUs (AMD EPYC).", "r²SCAN single point, 20 runs (spin-polarised): from 29 s (10 atoms, 72 k-points, light settings) to 5.8 min (20 atoms, 240 k-points) on 4 vCPUs (Intel Xeon), summing to 40 min.", "r²SCAN single point, 2 runs (20 atoms, 490 k-points, spin-polarised): 2.3 to 3.2 min each on 16 vCPUs (Intel Xeon).", "r²SCAN single point with band energies (20 atoms, 240 k-points, bands at 152 k-points, spin-polarised): 2.4 min on 16 vCPUs (Intel Xeon).", "Together these used 6.1 vCPU-hours."]}}